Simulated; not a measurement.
{"formula": "LiCrAs2O7", "space_group": "C2", "property": "magnetic ground state among collinear orders", "method": {"name": "r²SCAN+U (U = 1 eV on Cr)", "program": "dft", "known_error": "On oxides and halides with a U in our tests, it told rightly whether a magnet has a net moment or is an antiferromagnet in 158 of 184, missed measured ordered moments by 0.3 μB on average, and gave an order to 10 of 11 that really have none. Its competing phases and elements may have used any of our builds. Put on one zero, their energies agreed within 0.13 meV per atom in nine of ten, but about one magnetic run in fifty ended in another state."}, "notes": ["The moments are spins alone, and a site's is that within a sphere whose radius is about 0.4 of its atom's shortest bond.", "In our tests on oxides, the gap in r²SCAN with a U missed measured ones by 0.5 eV on average, and was about as often too wide as too narrow."], "caution": "Some of these results are doubtful; see the notes after them.", "structure": {"cell": {"a": 6.655, "b": 8.227, "c": 4.714, "beta": 103.89}, "sites": [["Li", "2a", 0, 0, 0], ["Cr", "2a", 0, 0.6269, 0], ["As", "4c", 0.2151, 0.2843, 0.4077], ["O", "2b", 0, 0.1974, 0.5], ["O", "4c", 0.1079, 0.806, 0.2727], ["O", "4c", 0.1645, 0.4677, 0.2654], ["O", "4c", 0.2491, 0.6411, 0.8302]], "relaxed_in": "r²SCAN+U (U = 1 eV on Cr)", "starting_structure": "a calculated one from the Open Quantum Materials Database"}, "values": {"magnetic_order": "antiferromagnetic", "kind_of_order_is_decided_in_this_method": true, "net_moment_μB_per_formula_unit": 0.0, "site_moments_μB": {"Cr": [2.42, -2.42]}, "list_of_orders": [{"order": "the ground state's order (spins opposed in all of the Cr–Cr pairs at 4.71 Å and none at 5.29 Å)", "energy_meV_per_magnetic_atom": -1.7}, {"order": "spins opposed in all of the Cr–Cr pairs at 4.71 Å and half at 5.29 Å", "energy_meV_per_magnetic_atom": -1.3}, {"order": "spins opposed in all of the Cr–Cr pairs at 4.71 Å and all at 5.29 Å", "energy_meV_per_magnetic_atom": -1.1}, {"order": "spins opposed in none of the Cr–Cr pairs at 4.71 Å and all at 5.29 Å", "energy_meV_per_magnetic_atom": -0.3}, {"order": "parallel spins", "energy_meV_per_magnetic_atom": 0}]}, "ground_state": {"method": "r²SCAN+U", "program": "dft", "energy_above_hull_meV_per_atom": 0}, "notes_on_the_results": {"notes": ["By their coarse meshes of k-points, the list's energies can be several meV off.", "Spins are opposed in all of the Cr–Cr pairs at 4.71 Å and in none at 5.29 Å. The spins form alternating (001) layers, 4.6 Å apart.", "This is the lowest state found from seven collinear starts. The list's distances and energies, per Cr, are from rougher runs with fewer k-points, on the structure relaxed from parallel spins. With the full k-points, and relaxed only where that promised a gain, this state lies 1.7 meV per Cr below parallel spins. Relaxing this order promised next to no gain, so its structure is the one to which the parallel start relaxed. The list leaves out further states, from −0.2 up."]}}